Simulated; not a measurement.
{"material": "amorphous Si₃N₄", "defect": "Cd in place of Si", "method": "These results are calculated by density functional theory, in the hybrid HSE06 unless a key names another functional. The film is modelled by 6 periodic cells, with no surface, which were chosen from 32 for a low energy, a wide gap and few dangling bonds. First learned NEP potentials quenched them from the melt at about 20 K/ps and a chosen density, with springs against gas molecules, and the learned PET-MAD-S 1.6 annealed those. r²SCAN then aged each by keeping whichever of over 100 local disturbances lowered it, and r²SCAN+rVV10 relaxed it to zero stress. Plain r²SCAN then relaxed its atoms once more. Each site is a random Si atom of a cell. The film only relaxes about the defect, and isn't melted or annealed with it, so an impurity that was there during growth may be bonded otherwise. Our plane-wave PAW DFT code relaxed each charge at fixed volume and spin, first in r²SCAN (500 eV) from distorted starts and from the neighbouring charges' structures, and then in HSE06 (450 eV) from the best of those, at Γ. Spin–orbit coupling and zero-point motion are left out. Charged cells have Kumagai and Oba's correction, and vertical levels that of Gake et al., both in our own code, with the film's dielectric constants from perturbation theory in r²SCAN, at Γ in one to three of its cells.", "known_error": "In our tests, mostly on vacancies, H and main-group guests in oxides and nitrides, a site's thermodynamic level in HSE06 moved by 0.05 eV in VASP at the same structures (root mean square), by 0.2 in a cell four times as large, and by 0.2 with 60% more starts, which moved a mean of six sites by 0.1. Most hardly moved, and a few by 1 eV or more. Those starts moved HSE06's vertical levels by 0.4 eV, and formation energies in both HSE06 and r²SCAN by 0.2, apart from two sites in Si₃N₄. Where we compared them, HSE06's gaps of such cells lay from about 1.5 eV under measured ones (SiO₂ and AlN) to about 1 over (Nb₂O₅), so whether a level near an edge is in a real film's gap isn't settled.", "check_against_measurements": "We found no measured level of an identified defect in an amorphous nitride. In HSE06, eleven vertical levels in amorphous oxides were 0.9 eV from measured absorption, photoemission and detrapping energies (root mean square), which misses our bar of 0.6, though an absorption also has the attraction that these leave out. The error in a change was 1.2 eV, against 2.1 for predicting none. HSE06's thermodynamic levels in two silicate glasses failed against redox potentials in melts: under 80% of pairs were in order, and changes were worse than predicting none. A melt compensates each charge and these cells don't, and the errors follow the defect's charge, by about 1 eV for each unit.", "definitions": "A level is the Fermi level at which two relaxed charges are equal in energy, whatever barrier lies between them. A vertical level keeps the atoms of its first charge, and has no attraction between electron and hole. Each method's edges are its own highest filled and lowest empty levels of the same cell with nothing added. They can be tail states, and they and the film's own traps can lie on the miscoordinated atoms that a fast quench leaves. U is the level at which a charge gains an electron less that at which it loses one. It is given only at sites where every carrier is on or beside the defect, and the spin on the Cd changes in both steps with no bond between anions made or broken, so its mean needn't be the difference of the mean levels. A carrier counts as spread if under about half of it lies in a sphere of 15 atoms' volume. So small a cell can't hold a shallow, hydrogen-like state. A state with no unpaired electron is spin-restricted. Each method has its own state of each charge, which is the lowest that it found, except that one with a spread carrier has to be 0.7 eV lower to count, and one with a carrier trapped elsewhere 0.5 eV. Charges that weren't tried can be lower, as the film itself can trap further carriers. A bond is any contact within 0.45 Å of the covalent radii's sum that no third atom bridges at over 80°. Formation energies have the Fermi level at the method's own valence edge, and exchange atoms with hcp Cd and Si. They leave out what the glass itself gained, where undoing the defect shows a gain. If the Cd held all the change, its formal valence would be the charge plus 4. An atom's spin or share is that in its Voronoi cell.", "charges_tried": ["0", "−1", "−2"], "site": "5 of 6", "place_angstrom": [3.39, 1.04, 4.69], "bonds_of_the_Si_that_was_there_in_r2scan": "N at 1.71, N at 1.75, N at 1.75, N at 1.77 Å", "the_host_cells_atoms_by_number_of_bonds_in_r2scan": {"N": {"3": 62, "4": 2}, "Si": {"4": 46, "5": 2}}, "structure_before_relaxing_made_from_the_r2scan_host": {"lattice_angstrom": [[10.525, -0.231, 0.111], [-0.231, 10.888, -0.115], [0.111, -0.115, 10.634]], "positions_angstrom": {"N1": [6.14, 2.13, 5.63], "N2": [4.15, 8.65, 9.41], "N3": [0.0, 9.87, 6.11], "N4": [9.1, 1.1, 1.69], "N5": [2.66, 4.14, 2.03], "N6": [0.7, 3.73, 5.88], "N7": [0.6, 5.98, 2.21], "N8": [2.1, 9.37, 7.78], "N9": [10.3, 8.04, 4.06], "N10": [5.44, 8.87, 4.57], "N11": [0.12, 5.37, 7.87], "N12": [2.52, 6.54, 8.42], "N13": [10.25, 6.74, 10.46], "N14": [2.95, 8.1, 3.12], "N15": [2.86, 10.4, 5.28], "N16": [4.92, 2.4, 8.09], "N17": [0.61, 7.28, 6.35], "N18": [9.26, -0.08, 9.71], "N19": [9.66, 2.34, 9.97], "N20": [4.09, 3.38, 10.2], "N21": [3.01, 10.22, 1.38], "N22": [3.93, 6.18, 0.25], "N23": [1.98, 7.76, 0.43], "N24": [7.97, 9.68, 3.12], "N25": [8.22, 8.2, 5.68], "N26": [0.35, 0.19, 3.72], "N27": [6.12, 10.61, 1.55], "N28": [1.26, 1.12, 6.49], "N29": [5.15, 4.62, 6.05], "N30": [10.47, 2.83, 3.38], "N31": [7.03, 5.16, 3.85], "N32": [1.1, 1.26, 0.99], "N33": [8.49, 5.02, 9.68], "N34": [3.44, 2.35, 5.84], "N35": [2.41, 1.85, 3.49], "N36": [1.78, 5.57, 4.56], "N37": [8.13, 8.81, 0.47], "N38": [6.83, 9.54, 8.66], "N39": [6.42, 5.4, 0.99], "N40": [5.69, 7.95, 1.97], "N41": [5.95, 7.3, 7.39], "N42": [8.55, 3.98, 1.61], "N43": [3.24, 7.78, 5.89], "N44": [8.38, 3.35, 5.62], "N45": [6.32, 7.19, 10.03], "N46": [8.67, 6.76, 2.26], "N47": [4.72, 10.14, 7.23], "N48": [7.15, 2.58, 10.06], "N49": [4.84, 0.74, 3.73], "N50": [4.03, 1.66, 1.36], "N51": [7.44, 1.88, 3.26], "N52": [3.21, 0.65, 9.47], "N53": [7.64, 5.71, 6.67], "N54": [7.04, 10.66, 5.75], "N55": [5.97, 4.81, 8.76], "N56": [2.23, 3.36, 8.13], "N57": [9.67, 5.49, 4.77], "N58": [7.55, 1.21, 7.78], "N59": [4.93, 3.42, 3.47], "N60": [4.44, 6.27, 3.86], "N61": [1.66, 4.91, 10.36], "N62": [8.75, 7.65, 8.43], "N63": [0.15, 9.09, 1.59], "N64": [9.34, 1.27, 5.51], "Si65": [6.0, 5.54, 7.22], "Si66": [1.6, 10.38, 6.49], "Si67": [8.34, 9.19, 9.41], "Si68": [9.95, 9.41, 3.14], "Si69": [3.11, 4.68, 0.42], "Si70": [2.07, 8.8, 1.75], "Si71": [2.76, 0.76, 0.57], "Si72": [5.68, 3.25, 9.38], "Si73": [6.94, 5.61, 9.91], "Si74": [6.44, 10.62, 7.35], "Si75": [1.4, 4.75, 3.05], "Si76": [4.68, 0.23, 2.08], "Si77": [8.56, 3.54, 10.53], "Si78": [7.62, 5.35, 2.2], "Si79": [7.73, 0.42, 2.46], "Si80": [8.31, 1.43, 9.26], "Si81": [0.03, 0.45, 5.46], "Si82": [3.52, 10.02, 8.53], "Si83": [10.05, 1.04, 0.24], "Si84": [0.92, 6.4, 0.55], "Si85": [4.72, 7.88, 3.34], "Si86": [3.43, 2.38, 8.95], "Si87": [5.4, 6.75, 0.8], "Si88": [5.9, 2.08, 3.99], "Si89": [7.67, 7.37, 7.05], "Si90": [4.92, 2.91, 6.47], "Si91": [7.75, 1.63, 6.09], "Si92": [7.14, 9.31, 4.81], "Si93": [3.21, 7.25, 9.87], "Si94": [9.61, 6.15, 8.97], "Si95": [9.91, 2.84, 5.18], "Si96": [3.59, 2.8, 2.58], "Si97": [9.41, 7.81, 1.01], "Si98": [4.15, 9.3, 5.74], "Si99": [8.1, 4.95, 5.23], "Si100": [0.47, 5.53, 5.91], "Si101": [5.34, 4.91, 4.3], "Si102": [8.87, 2.61, 2.54], "Si103": [2.08, 7.7, 7.17], "Si104": [0.91, 1.52, 2.78], "Si105": [9.96, 6.51, 3.39], "Si106": [2.89, 6.87, 4.43], "Si107": [6.92, 9.07, 1.65], "Si108": [1.61, 4.97, 8.63], "Si109": [10.02, 8.13, 5.72], "Si110": [5.72, 8.21, 8.82], "Si111": [1.89, 2.71, 6.55], "Cd112": [3.39, 1.04, 4.69]}}, "gap_in_hse06_ev": 4.1, "gap_in_r2scan_ev": 3.12, "levels": [{"charges": "0/−1", "above_valence_edge_in_hse06_ev": 0.81, "below_conduction_edge_in_hse06_ev": 3.29, "above_valence_edge_in_r2scan_ev": 0.0, "notes_on_hse06": ["Here the spin changes on the atoms beside the Cd, and hardly on the Cd itself."]}, {"charges": "−1/−2", "above_valence_edge_in_hse06_ev": 1.22, "below_conduction_edge_in_hse06_ev": 2.89, "above_valence_edge_in_r2scan_ev": 0.73, "notes_on_hse06": ["Here the spin changes on the atoms beside the Cd, and hardly on the Cd itself."]}], "vertical_levels": [{"from_charge": "−1", "to_charge": "−2", "above_valence_edge_in_hse06_ev": 2.12, "below_conduction_edge_in_hse06_ev": 1.98}], "states_in_hse06": [{"charge": "0", "unpaired_electrons": 0, "carriers": "on or beside the defect", "lowest_of_the_charges_tried_at_fermi_levels": "below 0.81 eV", "formation_energy_in_r2scan_ev": 7.08, "bonds_of_the_added_Cd": "N at 2.12, N at 2.16, N at 2.40, N at 2.48, N at 2.52 Å", "new_bonds_between_anions": ["N15–N43 at 1.59 Å"], "other_minima": [{"uncorrected_energy_over_this_in_hse06_ev": 0.11, "unpaired_electrons": 2, "carriers": "some trapped elsewhere in the film"}, {"uncorrected_energy_over_this_in_hse06_ev": 0.89, "unpaired_electrons": 0}], "unpaired_electrons_tried_in_either_method": [0, 2], "starts": {"HSE06": 3, "r²SCAN": 15}, "largest_force_ev_per_angstrom": 0.019, "relaxed_positions_of_atoms_that_moved_over_0.15_angstrom": {"N1": [6.02, 2.01, 5.66], "N5": [3.11, 4.59, 1.99], "N7": [0.68, 5.83, 2.26], "N8": [1.99, 9.36, 7.96], "N15": [2.69, 9.57, 5.43], "N22": [4.05, 6.26, 0.02], "N28": [1.44, 1.02, 6.38], "N30": [10.05, 2.7, 3.46], "N34": [3.34, 2.71, 5.84], "N35": [2.0, 2.82, 3.18], "N43": [3.06, 8.08, 5.83], "N49": [4.85, 0.51, 3.66], "N50": [3.88, 1.67, 1.45], "N51": [7.28, 1.77, 3.27], "N60": [4.45, 6.31, 4.03], "N64": [9.34, 1.26, 5.7], "Si66": [1.5, 10.24, 6.59], "Si69": [3.25, 4.79, 0.33], "Si75": [1.74, 4.67, 3.07], "Si88": [5.75, 1.92, 4.02], "Si96": [3.62, 3.03, 2.47], "Si98": [4.37, 9.37, 5.8], "Si102": [8.63, 2.57, 2.55], "Si104": [0.68, 1.78, 2.72], "Cd112": [2.99, 1.01, 4.56]}}, {"charge": "−1", "unpaired_electrons": 1, "carriers": "on or beside the defect", "lowest_of_the_charges_tried_at_fermi_levels": "above 0.81 eV and below 1.22 eV", "formation_energy_in_r2scan_ev": 7.08, "correction_included_in_hse06_ev": 0.01, "bonds_of_the_added_Cd": "N at 2.13, N at 2.14, N at 2.15, N at 2.41 Å", "atoms_with_most_spin": [{"atom": "N15", "spin": 0.6, "from_the_added_atom_angstrom": 2.1, "bonds": "Si at 1.73, Si at 1.74, Cd at 2.13 Å"}, {"atom": "N43", "spin": 0.2, "from_the_added_atom_angstrom": 4.5, "bonds": "Si at 1.74, Si at 1.76, Si at 1.78 Å"}], "other_minima": [{"uncorrected_energy_over_this_in_hse06_ev": 0.18, "unpaired_electrons": 1}], "unpaired_electrons_tried_in_either_method": [1], "starts": {"HSE06": 4, "r²SCAN": 8}, "largest_force_ev_per_angstrom": 0.019, "relaxed_positions_of_atoms_that_moved_over_0.15_angstrom": {"N1": [6.01, 2.01, 5.64], "N5": [3.1, 4.58, 1.98], "N7": [0.68, 5.82, 2.27], "N15": [2.76, 10.08, 5.39], "N22": [4.05, 6.26, 0.03], "N27": [6.11, 10.57, 1.39], "N30": [10.06, 2.72, 3.45], "N34": [3.3, 2.7, 5.85], "N35": [2.01, 2.8, 3.17], "N49": [4.92, 0.54, 3.59], "N50": [3.87, 1.67, 1.41], "Si69": [3.25, 4.79, 0.32], "Si75": [1.75, 4.67, 3.08], "Si88": [5.78, 1.93, 3.99], "Si96": [3.62, 3.02, 2.44], "Si102": [8.66, 2.58, 2.53], "Si104": [0.68, 1.77, 2.71], "Cd112": [3.04, 1.07, 4.5]}}, {"charge": "−2", "unpaired_electrons": 0, "lowest_of_the_charges_tried_at_fermi_levels": "above 1.22 eV", "formation_energy_in_r2scan_ev": 7.81, "correction_included_in_hse06_ev": 0.42, "bonds_of_the_added_Cd": "N at 2.07, N at 2.14, N at 2.16, N at 2.47 Å", "unpaired_electrons_tried_in_either_method": [0], "starts": {"HSE06": 1, "r²SCAN": 6}, "largest_force_ev_per_angstrom": 0.008, "relaxed_positions_of_atoms_that_moved_over_0.15_angstrom": {"N1": [6.0, 2.02, 5.63], "N5": [3.1, 4.57, 1.98], "N7": [0.68, 5.82, 2.27], "N15": [2.76, 10.12, 5.38], "N22": [4.05, 6.25, 0.03], "N27": [6.12, 10.58, 1.35], "N30": [10.07, 2.72, 3.45], "N34": [3.28, 2.76, 5.85], "N35": [2.02, 2.8, 3.18], "N43": [3.32, 7.65, 6.0], "N49": [4.97, 0.55, 3.56], "N50": [3.87, 1.67, 1.41], "N56": [2.12, 3.35, 8.23], "Si69": [3.25, 4.78, 0.33], "Si75": [1.75, 4.66, 3.08], "Si88": [5.79, 1.94, 3.98], "Si96": [3.62, 3.01, 2.45], "Si102": [8.67, 2.58, 2.53], "Si104": [0.69, 1.77, 2.74], "Cd112": [3.12, 1.07, 4.55]}}]}